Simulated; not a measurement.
{"formula": "Ta2RhAu", "space_group": "P4/mmm", "property": "relaxed structure and formation energy", "method": {"name": "r²SCAN", "program": "our DFT code", "known_error": "On alloys and other crystals with few anions or none in our tests, it missed measured formation enthalpies by 0.05 eV per atom and volumes by 1.5% on average. Its competing phases and elements may have used any of our builds. Put on one zero, their energies agreed within 0.13 meV per atom in nine of ten, but about one magnetic run in fifty ended in another state."}, "notes": ["A learned potential took the relaxation's first steps, and DFT finished it. No distortion of lower symmetry was looked for, except any that an order of spins or orbitals brings, so the crystal may be unstable against one.", "The values with spin–orbit coupling rest on a further run, with no atom moved. All the others leave it out. In our tests on six compounds, our DFT code and VASP differed by 0.01 eV per atom on average in the coupling's effect on the formation energy.", "The hull is built from a list of measured and predicted phases of these elements, in the same method. Most of those were relaxed by a learned potential and then loosely by DFT, which in a few left the potential's cell as it was.", "In our tests the cohesive energies of 22 transition metals missed by 0.4 eV per atom on average, and a compound carries its elements' errors in proportion.", "The states at the Fermi level are averaged over about 0.1 eV.", "The formation energy is relative to bcc Ta, fcc Rh and fcc Au.", "Our list of phases has no other structure of this formula, so none was compared."], "structure": {"cell": {"a": 2.841, "c": 8.141}, "sites": [["Ta", "2g", 0, 0, 0.2345], ["Rh", "1c", 0.5, 0.5, 0], ["Au", "1d", 0.5, 0.5, 0.5]], "relaxed_in": "r²SCAN", "before_relaxation": {"source": "a calculated one from the Alexandria database", "space_group": "P4/mmm", "cell": {"a": 2.869, "c": 8.165}, "sites": [["Ta", "2g", 0, 0, 0.2357], ["Rh", "1c", 0.5, 0.5, 0], ["Au", "1d", 0.5, 0.5, 0.5]]}}, "values": {"formation_energy_eV_per_atom": -0.274, "energy_above_hull_meV_per_atom": 72, "cohesive_energy_eV_per_atom": 6.47, "band_gap_eV": 0.0, "states_at_fermi_level_per_eV_per_atom": 0.83, "unenhanced_sommerfeld_coefficient_mJ_per_K2_per_mol_of_atoms": 1.96, "density_g_per_cm3": 16.72, "volume_Å3_per_atom": 16.43, "magnetic_order": "none", "formation_energy_with_spin_orbit_eV_per_atom": -0.294, "band_gap_with_spin_orbit_eV": 0.0, "states_at_fermi_level_with_spin_orbit_per_eV_per_atom": 0.82, "dimensions_of_bonding": 3, "is_polar": false, "nearest_neighbours_Å": {"Ta–Rh": 2.77, "Au–Au": 2.84}, "neighbours": {"Ta": "4 Rh at 2.77 Å, 4 Ta at 2.84 Å and 4 Au at 2.95 Å [cuboctahedron]", "Rh": "8 Ta at 2.77 Å and 4 Rh at 2.84 Å [cuboctahedron]", "Au": "4 Au at 2.84 Å and 8 Ta at 2.95 Å [cuboctahedron]"}, "lowest_mixture_of_other_formulas": [{"formula": "TaRhAu", "space_group": "I4mm", "share_of_atoms": 0.536, "formation_energy_eV_per_atom": -0.395, "structure_is_from": "Alexandria"}, {"formula": "Ta3Rh", "space_group": "Pm-3n", "share_of_atoms": 0.286, "formation_energy_eV_per_atom": -0.364, "structure_is_by_analogy": true}, {"formula": "Ta3Au2", "space_group": "I4/mmm", "share_of_atoms": 0.179, "formation_energy_eV_per_atom": -0.172, "structure_is_by_analogy": true}], "energy_above_that_mixture_meV_per_atom": 72}, "notes_on_the_results": {"notes": ["No lower state came from starting with parallel or opposed spins."]}, "run_times": {"relaxation_and_ground_state": ["The learned potential PET-MAD, first guess at the structure, which DFT may not use (4 atoms): 17 s on 4 vCPUs (Intel Xeon).", "Our DFT code, r²SCAN single point, 11 runs: from 4 s (4 atoms, 128 k-points, spin-polarised) to 23 s (8 atoms, 288 k-points, spin-polarised, light settings) on 4 vCPUs (Intel Xeon), summing to 2.0 min.", "Our DFT code, r²SCAN relaxation (4 atoms, 588 k-points, 6 steps): 11 s on 4 vCPUs (Intel Xeon).", "Our DFT code, r²SCAN relaxation (4 atoms, 3,240 k-points, 5 steps): 17 s on 16 vCPUs (Intel Xeon).", "Our DFT code, r²SCAN single point with band energies (4 atoms, 726 k-points, bands at 288 k-points): 8 s on 4 vCPUs (Intel Xeon).", "Our DFT code, r²SCAN single point with density of states (4 atoms, 2,000 k-points): 17 s on 4 vCPUs (Intel Xeon).", "Our DFT code, r²SCAN+SOC single point with density of states (4 atoms, 2,000 k-points): 13 s on 16 vCPUs (Intel Xeon).", "Together these used 20 vCPU-minutes."]}}